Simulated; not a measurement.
{"formula": "LiNbO3", "space_group": "R3c", "property": "point defect", "of": {"defect": "In on Li's site"}, "method": {"name": "r²SCAN supercell at one k-point, searched from several starting structures in PBEsol, corrected for its size, and set against HSE06's band edges, with the energies of the states that are stable or nearly so from a larger supercell of 190 atoms", "program": "VASP 6.6.1, with our DFT code for the band edges and the permittivity, and pydefect 0.10.1 for the correction", "known_error": "This sort of defect wasn't checked systematically, but donors' levels deeper than 0.1 eV were 0.4 eV from measured ones on average, and anion vacancies' 0.6 eV; formation energies were 0.5 eV off for Schottky and Frenkel pairs, nearly all in halides, and a like calculation of neutral oxygen vacancies was 0.8 eV off; those tests had no larger supercell."}, "notes": ["Charges from +2 to 0 were calculated, in a supercell of 80 atoms whose images lie 10.3 Å apart. There, at one mean-value k-point, away from Γ, VASP relaxed twelve defect structures with PBEsol, and then, with r²SCAN, the best at each charge that the defect held. A relaxation stops, often at its first step in the second functional, once it is predicted to gain under 4 meV more in the first or 8 meV in the second, and that gain is counted. One that runs out of steps may have up to 50 meV left. The size correction (after Kumagai and Oba) uses a static permittivity of 24 to 39 by axis.", "Only the nearest neighbours are listed, so longer bonds may be left out. In such a compound of Nb, HSE06's gap may be too wide as well as too narrow, and the levels' depths err with it. The edges' error also passes into the formation energies of charged states, and of those with a shallow or localised carrier.", "The remaining notes are on the crystal's structure and ground state.", "In a wide-gap oxide of Ti, V, Nb, Ta, Mo or W, the gap in r²SCAN is typically 0 to 15% below the measured edge of absorption, by our tests."], "caution": "Some of these results are doubtful; see the notes after them.", "values": {"host_band_gap_eV": 5.03, "stable_charges": [2, 1, 0], "further_charges_may_be_stable": true, "transition_levels": [{"charges": "+2/+1", "above_valence_band_eV": 4.43, "below_conduction_band_eV": 0.6, "kind": "electron localised at the defect"}, {"charges": "+1/0", "above_valence_band_eV": null, "below_conduction_band_eV": null}], "formation_energy_with_fermi_level_at_valence_band_top_eV": {"+2": -6.68, "+1": -2.26, "0": null}, "formation_energy_with_fermi_level_in_mid_gap_eV": -1.65, "growth_for_these_energies": {"favours_the_defect": "most", "chemical_potentials_from_elements_at_0_K_eV": {"In": 0.0, "Li": -2.17}, "in_equilibrium_with": ["elemental In", "solid LiNb₃O₈ from the Materials Project", "solid InNbO₄ from the Materials Project"]}, "unpaired_electrons": {"+2": 0, "+1": 1}, "capture_of_a_carrier": {"charge_before": 1, "captures": "hole", "zero_phonon_line_eV": 4.43, "relaxation_energy_eV": 0.59, "mean_phonon_energy_meV": 83, "huang_rhys_factor": 7.2, "classical_barrier_to_nonradiative_capture_eV": 6.2, "emission_peak_if_radiative_eV": 3.84, "emission_width_at_300_K_eV": 0.54}}, "structure": {"cell": {"a": 5.137, "c": 13.885}, "sites": [["Li", "6a", 0, 0, 0], ["Nb", "6a", 0, 0, 0.2178], ["O", "18b", 0.0448, 0.3436, 0.2808]], "relaxed_in": "r²SCAN", "starting_structure": "a measured one from the Crystallography Open Database"}, "ground_state": {"method": "r²SCAN", "program": "our DFT code", "energy_above_hull_meV_per_atom": 0, "magnetic_order": "none"}, "notes_on_the_results": {"notes": ["Aligned by the mean electrostatic potential, HSE06's valence-band top lies 0.72 eV below r²SCAN's, and its conduction-band bottom 0.37 eV above r²SCAN's, whose gap is 3.94 eV with the supercell's settings. Unless it is said below, a deep level stays put while those edges move, so its depth changes by that edge's shift.", "With r²SCAN, VASP also relaxed the states that are stable or nearly so in a larger supercell, of 190 atoms whose images lie 13.7 Å apart, and corrected them likewise. That changed their energies by +0.05 eV at +2, +0.08 eV at +1 and +0.02 eV at +1 with the electron trapped. The results include those changes, while the structures, the relaxation that follows a capture and any other state's energy are the first cell's. Counting from the valence-band top, the first cell alone gave (+2/+1) at 4.46 eV; (+1/0) not settled.", "At the level (+2/+1) the electron is localised on a single Nb (one with 6 O neighbours). Its energy is taken from the orbital that it fills, in the distorted cell with that orbital empty, since r²SCAN would spread it out, and moves with the conduction-band bottom from r²SCAN to HSE06. The level (+1/0) isn't given: a further electron may well be held like the one before it, but this method can't show how deeply. It isn't known whether the defect can turn negative.", "At a charge of +2, it has 6 O at 2.07 to 2.24 Å, where Li had 6 O at 2.05 to 2.24 Å. At a charge of +1 the defect has the localised electron. 52% of its orbital is on one Nb, with 20% in all on two more Nb nearby. The first Nb's 6 bonds to O, of 1.89 to 2.15 Å, change by between −0.03 and +0.09 Å.", "At a charge of +1 the defect can capture a hole from the valence-band top, which frees 4.43 eV. The atoms then move, by 1.3 amu^½ Å in mass-weighted distance, and give 0.59 eV to phonons, so the emission peaks at 3.84 eV. Of that relaxation, 0.30 eV is the correction for the cell's size, mostly for the ions' polarisation beyond it. The motion and its forces are only those within the cell. By the forces that set off that motion, the phonons' mean energy is 83 meV, and so the Huang–Rhys factor is 7.2. That makes the band 0.52 eV wide at half its height in the cold, and 0.54 eV at 300 K. The two states' parabolas cross 6.2 eV up, which is the classical barrier to capture without light. Any error in HSE06's gap passes into these energies. Stiff modes rule the phonons' mean energy, so the Huang–Rhys factor is a lower bound. The hole is taken from its band's edge, though by this method it first traps itself in this crystal, by 0.73 eV, which would lower the zero-phonon line by as much. In our tests in GaN, this method's emission peaks were 0.15 to 0.9 eV too low.", "By this method an electron also traps itself in the perfect crystal, by 0.37 eV, so no more than the rest of its depth binds it to the defect.", "These numbers aren't settled, and are only for information. With the Fermi level at the valence-band top, the formation energy came out at 2.76 eV or less at a charge of 0. A bound isn't a run's energy, but that of the next charge with a weakly bound carrier added.", "O₂ is taken as no richer than at 1000 K and 1 bar, and all else is at 0 K. With the Fermi level less than 3.34 eV above the valence-band top its energy is below zero, so it would form until it had pushed the Fermi level back.", "The functionals r²SCAN, HSE06 and DD-RSH-CAM agree that this defect can turn positive (a donor level), and that it is stable at a charge of +2, +1 and 0. A level counts here however deep it is, and needn't dope the crystal. Further charges may be stable in each. The one level that can be compared is (+2/+1): r²SCAN, HSE06 and DD-RSH-CAM put it 88%, 85% and 79% of the way up their gaps, and differ by 9% of the gap. Levels that aren't settled in r²SCAN, HSE06 or DD-RSH-CAM are left out of this comparison, and the functionals may differ more on those. These results aren't independent: each hybrid starts from r²SCAN's structures and spins and tries no other charge, and r²SCAN takes HSE06's band edges.", "Across a series of dopants on Li's site in this crystal, r²SCAN, HSE06 and DD-RSH-CAM mostly agree on the trend of the levels that all three give as values. Among 10 dopants, 13 pairs of those levels have the same charges and lie at least 5% of the gap apart in some functional, and all three put 11 of these pairs in the same order. That leaves out any level that one of them doesn't settle, on which they may agree less. On whether a dopant can turn positive, negative, both or neither anywhere in the gap, they agree for 7 of the 7 whose stable charges all three give."]}, "run_times": {"this_property": ["Our DFT code, r²SCAN single point (10 atoms, 108 k-points): 6 s on 4 vCPUs (AMD EPYC).", "Our DFT code, HSE06 single point with band energies (10 atoms, 4×4×4 k-mesh, bands at 5 k-points): 23 s on 16 vCPUs (AMD EPYC).", "Our DFT code, r²SCAN single point with band energies (10 atoms, 6×6×6 k-mesh, bands at 4 k-points): 8 s on 4 vCPUs (AMD EPYC).", "Our DFT code, r²SCAN DFPT Γ-point phonons, permittivity and Born charges with their ground state (10 atoms, 108 k-points, further k-points of its own for the field's response): 26 s on 4 vCPUs (AMD EPYC 9R45).", "pydefect, finite-size charge corrections, 17 runs: 1 to 4 s each on 4 vCPUs, summing to 39 s.", "Its runs, timed or not, include those on the perfect crystal, and any on an element, but not those behind its hull of competing phases."]}}